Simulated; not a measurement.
{"formula": "La5Co2Sb", "space_group": "I4/mcm", "property": "orbital make-up of the electronic states", "method": {"name": "r²SCAN, with Löwdin's projections of the states", "program": "our DFT code", "known_error": "In our tests on 61 crystals, our DFT code and VASP agreed within 0.05 eV on a centre and 1 point on a share nine times in ten, but another choice of orbitals often changes a share by 10 to 60% of itself, and typically moves a centre by 0.1 eV, or by 0.3 for an early metal's d and 0.7 for a metal's p."}, "notes": ["Our DFT code projects the states on free atoms' orbitals, made orthogonal by Löwdin's method, and our own script averages over energy, so counts and shares are approximate.", "A shell's centre is the mean energy of the middle 80% of its filled states, over all its element's atoms, and its marks are the means around their 10% and 90% points. Its count includes its share of the bonds, so a formally empty shell has one too.", "Energies are from the Fermi level, and states are counted down to −12 eV, or −17 for La 5d, Sb 5s and Sb 5p. A shell may have gaps between its marks, so its centre is a mean and needn't be a level. Weight in a distant band can pull a mark far out, and the centre too.", "Densities of states are of both spins, and are converged to about 5%, except beside narrow peaks and in dips. Those at the Fermi level are averaged over about 0.1 eV, so beside a steep edge they take in its tail.", "The rest of the states lies in shells that aren't named, such as most elements' outer s, or in no orbital, as between the atoms. Most metals' empty p shells aren't projected on, so their neighbours' counts and shares take in part of that weight.", "The d shell of La is wide enough to take in part of the neighbours' states, so its weight in the filled states and at the Fermi level can be too high.", "The f shell of La is empty in the free atom, so its count is mixed in from other states, and its weight in the filled states and at the Fermi level depends much on the projection.", "These states are calculated without spin–orbit coupling, which would split Sb 5p.", "The remaining notes are on the crystal's structure and ground state.", "r²SCAN puts the magnetic metals Cr, Fe and Co too low in energy beside many of their compounds, so one that has been made can seem unstable, most of all where that element is among its competing phases.", "r²SCAN can give a metal moments that are too large, or that the real one lacks, and can choose the wrong order."], "caution": "The crystal's structure or ground state is in some doubt; see the notes after the results.", "structure": {"cell": {"a": 8.123, "c": 13.862}, "sites": [["La", "4c", 0, 0, 0], ["La", "16l", 0.1591, 0.6591, 0.1318], ["Co", "8h", 0.3568, 0.8568, 0], ["Sb", "4a", 0, 0, 0.25]], "relaxed_in": "r²SCAN", "starting_structure": "a calculated one, made by putting other elements into a structure from the Materials Project or the Crystallography Open Database and relaxing it with the learned potential PET-OMat"}, "values": {"filled_shells": {"La 5d": {"electrons_per_atom": 2.3, "centre_eV": -1.72, "lower_mark_eV": -3.6, "upper_mark_eV": -0.4}, "La 4f": {"electrons_per_atom": 0.2, "centre_eV": -1.19, "lower_mark_eV": -2.7, "upper_mark_eV": -0.3}, "Co 3d": {"electrons_per_atom": 7.8, "centre_eV": -1.78, "lower_mark_eV": -2.6, "upper_mark_eV": -0.8}, "Sb 5s": {"electrons_per_atom": 1.5, "centre_eV": -9.4, "lower_mark_eV": -9.5, "upper_mark_eV": -8.8}, "Sb 5p": {"electrons_per_atom": 3.7, "centre_eV": -2.7, "lower_mark_eV": -3.4, "upper_mark_eV": -1.3}}, "states_at_the_fermi_level_per_eV_per_atom": 0.46, "mean_states_per_eV_per_atom_in_ranges_from_the_fermi_level": {"−1.5 to 0 eV": 1.19, "−0.3 to 0 eV": 0.5, "0 to 0.3 eV": 0.8, "0 to 1.5 eV": 1.37}, "shares_at_the_fermi_level_percent": {"La 5d": 63, "Co 3d": 12, "La 4f": 7, "Sb 5p": 3, "the rest": 15}, "states_at_the_fermi_level_per_eV_per_atom_of_its_element": {"La 5d": 0.46, "La 4f": 0.049, "Co 3d": 0.22, "Sb 5s": 0.014, "Sb 5p": 0.097}}, "ground_state": {"method": "r²SCAN", "program": "our DFT code", "energy_above_hull_meV_per_atom": 78, "magnetic_order": "antiferromagnetic"}, "notes_on_the_results": {"notes": ["Within 1.5 eV of the Fermi level the density of states, per eV and atom and averaged over about 0.1 eV, is highest (1.90) at +0.80 eV. Within 1.5 eV of the Fermi level it is lowest (0.42) at −0.05 eV.", "The remaining notes are on the crystal's structure and ground state.", "In its magnetic order, a distortion strains the crystal by up to 0.2% and shifts atoms by up to 0.04 Å, which is averaged out in the structure that is given."]}, "run_times": {"this_property": ["Our DFT code, r²SCAN single point with density of states (32 atoms, 48 k-points, 384-point k-mesh for the density of states, spin-polarised): 7.4 min on 16 vCPUs (AMD EPYC)."]}}